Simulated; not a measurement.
{"formula": "AlSiP3", "space_group": "Pnma", "property": "shifts of the vibrations at Γ with pressure", "method": {"name": "harmonic modes at Γ, from force constants by perturbation theory in r²SCAN, in cells with 2% less and more volume, with the shape and atoms relaxed", "program": "The DFT code, with our own scripts for the modes and their slopes", "known_error": "In our tests on 14 insulators without moments, half of 62 measured slopes, all under 10 cm⁻¹ per GPa, were met within 0.4, and nine in ten within 1.1."}, "notes": ["A Grüneisen parameter is −d ln ν/d ln V, and a slope is that times the frequency over the bulk modulus, both at zero pressure and 0 K.", "In our tests, two codes' Grüneisen parameters differed by up to 0.15 for lines above 170 cm⁻¹, and mostly by up to 0.4 for those from 90 to 150, and none under 90 was compared. For a line near 90 cm⁻¹ that pressure softens fast, they were −5.9 and −4.4.", "Polar modes are taken at their transverse frequencies."], "values": {"highest_mode_slope_cm-1_per_GPa": 4.0, "highest_mode_gruneisen_parameter": 0.71, "least_gruneisen_parameter_of_modes_from_50_cm-1": -0.2, "modes": [{"frequency_cm-1": 121, "symmetry": "Au", "allowed_in": "neither Raman nor infrared", "gruneisen_parameter": 1.2, "slope_cm-1_per_GPa": 1.6, "kinetic_energy_and_motion": "P 67%, Al 27%"}, {"frequency_cm-1": 122, "symmetry": "B2u", "allowed_in": "infrared", "gruneisen_parameter": 0.7, "slope_cm-1_per_GPa": 1.0, "kinetic_energy_and_motion": "P 63%, Al 36%"}, {"frequency_cm-1": 140, "symmetry": "Au", "allowed_in": "neither Raman nor infrared", "gruneisen_parameter": 0.8, "slope_cm-1_per_GPa": 1.2, "kinetic_energy_and_motion": "Al 77%, P 23%"}, {"frequency_cm-1": 154, "symmetry": "Au", "allowed_in": "neither Raman nor infrared", "gruneisen_parameter": -0.2, "slope_cm-1_per_GPa": -0.3, "kinetic_energy_and_motion": "P 58%, Si 25%, Al 17%"}, {"frequency_cm-1": 154, "symmetry": "B3u", "allowed_in": "infrared", "gruneisen_parameter": 0.2, "slope_cm-1_per_GPa": 0.4, "kinetic_energy_and_motion": "P 53%, Al 32%, Si 15%"}, {"frequency_cm-1": 156, "symmetry": "B2g", "allowed_in": "Raman", "gruneisen_parameter": 0.5, "slope_cm-1_per_GPa": 0.8, "kinetic_energy_and_motion": "P 61%, Si 39%"}, {"frequency_cm-1": 161, "symmetry": "Ag", "allowed_in": "Raman", "gruneisen_parameter": 0.1, "slope_cm-1_per_GPa": 0.3, "kinetic_energy_and_motion": "P 55%, Si 45%"}, {"frequency_cm-1": 174, "symmetry": "B2u", "allowed_in": "infrared", "gruneisen_parameter": 0.8, "slope_cm-1_per_GPa": 1.5, "kinetic_energy_and_motion": "Al 56%, P 39%"}, {"frequency_cm-1": 176, "symmetry": "B1u", "allowed_in": "infrared", "gruneisen_parameter": 1.17, "slope_cm-1_per_GPa": 2.3, "kinetic_energy_and_motion": "Al 54%, P 31%"}, {"frequency_cm-1": 182, "symmetry": "B2u", "allowed_in": "infrared", "gruneisen_parameter": 1.03, "slope_cm-1_per_GPa": 2.1, "kinetic_energy_and_motion": "Al 60%, P 35%"}, {"frequency_cm-1": 183, "symmetry": "B1u", "allowed_in": "infrared", "gruneisen_parameter": 0.26, "slope_cm-1_per_GPa": 0.5, "kinetic_energy_and_motion": "P 58%, Al 27%"}, {"frequency_cm-1": 194, "symmetry": "B3u", "allowed_in": "infrared", "gruneisen_parameter": 0.49, "slope_cm-1_per_GPa": 1.0, "kinetic_energy_and_motion": "P 45%, Si 31%, Al 24%"}, {"frequency_cm-1": 199, "symmetry": "Au", "allowed_in": "neither Raman nor infrared", "gruneisen_parameter": 0.53, "slope_cm-1_per_GPa": 1.2, "kinetic_energy_and_motion": "P 64%, Al 32%"}, {"frequency_cm-1": 200, "symmetry": "Ag", "allowed_in": "Raman", "gruneisen_parameter": 0.28, "slope_cm-1_per_GPa": 0.6, "kinetic_energy_and_motion": "P 57%, Si 43%"}, {"frequency_cm-1": 211, "symmetry": "B3u", "allowed_in": "infrared", "gruneisen_parameter": 0.67, "slope_cm-1_per_GPa": 1.6, "kinetic_energy_and_motion": "P 46%, Al 45%"}, {"frequency_cm-1": 218, "symmetry": "B1u", "allowed_in": "infrared", "gruneisen_parameter": 0.84, "slope_cm-1_per_GPa": 2.0, "kinetic_energy_and_motion": "P 52%, Al 35%"}, {"frequency_cm-1": 222, "symmetry": "B3u", "allowed_in": "infrared", "gruneisen_parameter": 1.25, "slope_cm-1_per_GPa": 3.1, "kinetic_energy_and_motion": "P 46%, Al 42%"}, {"frequency_cm-1": 229, "symmetry": "B1g", "allowed_in": "Raman", "gruneisen_parameter": 1.34, "slope_cm-1_per_GPa": 3.4, "kinetic_energy_and_motion": "P 71%, Si 29%"}, {"frequency_cm-1": 239, "symmetry": "B2g", "allowed_in": "Raman", "gruneisen_parameter": 0.04, "slope_cm-1_per_GPa": 0.1, "kinetic_energy_and_motion": "P 58%, Si 42%"}, {"frequency_cm-1": 252, "symmetry": "B1u", "allowed_in": "infrared", "gruneisen_parameter": 0.75, "slope_cm-1_per_GPa": 2.1, "kinetic_energy_and_motion": "Al 43%, P 43%"}, {"frequency_cm-1": 252, "symmetry": "B3g", "allowed_in": "Raman", "gruneisen_parameter": 0.32, "slope_cm-1_per_GPa": 0.9, "kinetic_energy_and_motion": "P 64%, Si 36%"}, {"frequency_cm-1": 262, "symmetry": "Au", "allowed_in": "neither Raman nor infrared", "gruneisen_parameter": 2.25, "slope_cm-1_per_GPa": 6.5, "kinetic_energy_and_motion": "P 76%, Al 22%"}, {"frequency_cm-1": 262, "symmetry": "B3g", "allowed_in": "Raman", "gruneisen_parameter": 1.27, "slope_cm-1_per_GPa": 3.7, "kinetic_energy_and_motion": "P 94%"}, {"frequency_cm-1": 265, "symmetry": "B2u", "allowed_in": "infrared", "gruneisen_parameter": 2.35, "slope_cm-1_per_GPa": 6.9, "kinetic_energy_and_motion": "P 74%, Al 25%"}, {"frequency_cm-1": 285, "symmetry": "B3u", "allowed_in": "infrared", "gruneisen_parameter": 2.27, "slope_cm-1_per_GPa": 7.1, "kinetic_energy_and_motion": "Al 60%, P 40%"}, {"frequency_cm-1": 289, "symmetry": "B1g", "allowed_in": "Raman", "gruneisen_parameter": 0.58, "slope_cm-1_per_GPa": 1.8, "kinetic_energy_and_motion": "P 86%"}, {"frequency_cm-1": 302, "symmetry": "B2u", "allowed_in": "infrared", "gruneisen_parameter": 2.41, "slope_cm-1_per_GPa": 8.0, "kinetic_energy_and_motion": "P 51%, Al 39%"}, {"frequency_cm-1": 303, "symmetry": "Au", "allowed_in": "neither Raman nor infrared", "gruneisen_parameter": 2.5, "slope_cm-1_per_GPa": 8.3, "kinetic_energy_and_motion": "Al 67%, P 31%"}, {"frequency_cm-1": 304, "symmetry": "B3g", "allowed_in": "Raman", "gruneisen_parameter": 1.12, "slope_cm-1_per_GPa": 3.8, "kinetic_energy_and_motion": "P 99%"}, {"frequency_cm-1": 314, "symmetry": "B1u", "allowed_in": "infrared", "gruneisen_parameter": 1.71, "slope_cm-1_per_GPa": 5.9, "kinetic_energy_and_motion": "Al 60%, P 29%"}, {"frequency_cm-1": 315, "symmetry": "B2g", "allowed_in": "Raman", "gruneisen_parameter": 0.99, "slope_cm-1_per_GPa": 3.5, "kinetic_energy_and_motion": "P 97%"}, {"frequency_cm-1": 324, "symmetry": "Ag", "allowed_in": "Raman", "gruneisen_parameter": 0.72, "slope_cm-1_per_GPa": 2.6, "kinetic_energy_and_motion": "P 91%"}, {"frequency_cm-1": 328, "symmetry": "B1g", "allowed_in": "Raman", "gruneisen_parameter": 0.9, "slope_cm-1_per_GPa": 3.2, "kinetic_energy_and_motion": "P 100%"}, {"frequency_cm-1": 342, "symmetry": "Ag", "allowed_in": "Raman", "gruneisen_parameter": 0.81, "slope_cm-1_per_GPa": 3.0, "kinetic_energy_and_motion": "P 97%"}, {"frequency_cm-1": 346, "symmetry": "B3u", "allowed_in": "infrared", "gruneisen_parameter": 1.35, "slope_cm-1_per_GPa": 5.1, "kinetic_energy_and_motion": "P 81%"}, {"frequency_cm-1": 358, "symmetry": "B1u", "allowed_in": "infrared", "gruneisen_parameter": 1.41, "slope_cm-1_per_GPa": 5.6, "kinetic_energy_and_motion": "P 84%"}, {"frequency_cm-1": 368, "symmetry": "B2g", "allowed_in": "Raman", "gruneisen_parameter": 0.75, "slope_cm-1_per_GPa": 3.0, "kinetic_energy_and_motion": "P 99%; stretches Si–P"}, {"frequency_cm-1": 385, "symmetry": "Au", "allowed_in": "neither Raman nor infrared", "gruneisen_parameter": 1.69, "slope_cm-1_per_GPa": 7.2, "kinetic_energy_and_motion": "Al 58%, P 41%"}, {"frequency_cm-1": 394, "symmetry": "B1u", "allowed_in": "infrared", "gruneisen_parameter": 1.53, "slope_cm-1_per_GPa": 6.6, "kinetic_energy_and_motion": "P 53%, Al 44%"}, {"frequency_cm-1": 396, "symmetry": "B2u", "allowed_in": "infrared", "gruneisen_parameter": 1.39, "slope_cm-1_per_GPa": 6.1, "kinetic_energy_and_motion": "Al 65%, P 33%"}, {"frequency_cm-1": 401, "symmetry": "B3u", "allowed_in": "infrared", "gruneisen_parameter": 1.33, "slope_cm-1_per_GPa": 5.9, "kinetic_energy_and_motion": "Al 61%, P 34%"}, {"frequency_cm-1": 436, "symmetry": "B1u", "allowed_in": "infrared", "gruneisen_parameter": 0.86, "slope_cm-1_per_GPa": 4.1, "kinetic_energy_and_motion": "Si 52%, P 45%; stretches Si–P"}, {"frequency_cm-1": 445, "symmetry": "B2g", "allowed_in": "Raman", "gruneisen_parameter": 0.78, "slope_cm-1_per_GPa": 3.8, "kinetic_energy_and_motion": "Si 57%, P 43%; stretches Si–P"}, {"frequency_cm-1": 457, "symmetry": "B3u", "allowed_in": "infrared", "gruneisen_parameter": 0.9, "slope_cm-1_per_GPa": 4.5, "kinetic_energy_and_motion": "Si 49%, P 46%; stretches Si–P"}, {"frequency_cm-1": 463, "symmetry": "Ag", "allowed_in": "Raman", "gruneisen_parameter": 0.74, "slope_cm-1_per_GPa": 3.8, "kinetic_energy_and_motion": "P 55%, Si 45%; stretches Si–P"}, {"frequency_cm-1": 467, "symmetry": "B1g", "allowed_in": "Raman", "gruneisen_parameter": 0.55, "slope_cm-1_per_GPa": 2.8, "kinetic_energy_and_motion": "P 99%; stretches P–P"}, {"frequency_cm-1": 469, "symmetry": "B3g", "allowed_in": "Raman", "gruneisen_parameter": 0.57, "slope_cm-1_per_GPa": 2.9, "kinetic_energy_and_motion": "P 90%; stretches P–P"}, {"frequency_cm-1": 474, "symmetry": "Ag", "allowed_in": "Raman", "gruneisen_parameter": 0.62, "slope_cm-1_per_GPa": 3.2, "kinetic_energy_and_motion": "P 89%; stretches P–P"}, {"frequency_cm-1": 477, "symmetry": "B3u", "allowed_in": "infrared", "gruneisen_parameter": 0.75, "slope_cm-1_per_GPa": 3.9, "kinetic_energy_and_motion": "Si 53%, P 46%; stretches Si–P"}, {"frequency_cm-1": 482, "symmetry": "B2u", "allowed_in": "infrared", "gruneisen_parameter": 1.13, "slope_cm-1_per_GPa": 6.0, "kinetic_energy_and_motion": "Si 57%, P 42%; stretches Si–P"}, {"frequency_cm-1": 484, "symmetry": "B1u", "allowed_in": "infrared", "gruneisen_parameter": 0.74, "slope_cm-1_per_GPa": 4.0, "kinetic_energy_and_motion": "Si 57%, P 43%; stretches Si–P"}, {"frequency_cm-1": 484, "symmetry": "B2g", "allowed_in": "Raman", "gruneisen_parameter": 0.6, "slope_cm-1_per_GPa": 3.2, "kinetic_energy_and_motion": "P 94%; stretches P–P"}, {"frequency_cm-1": 487, "symmetry": "Au", "allowed_in": "neither Raman nor infrared", "gruneisen_parameter": 1.1, "slope_cm-1_per_GPa": 5.9, "kinetic_energy_and_motion": "Si 60%, P 40%; stretches Si–P"}, {"frequency_cm-1": 496, "symmetry": "B3g", "allowed_in": "Raman", "gruneisen_parameter": 1.08, "slope_cm-1_per_GPa": 5.9, "kinetic_energy_and_motion": "P 53%, Si 47%; stretches Si–P"}, {"frequency_cm-1": 497, "symmetry": "Ag", "allowed_in": "Raman", "gruneisen_parameter": 0.76, "slope_cm-1_per_GPa": 4.2, "kinetic_energy_and_motion": "P 55%, Si 45%; stretches Si–P"}, {"frequency_cm-1": 501, "symmetry": "B1g", "allowed_in": "Raman", "gruneisen_parameter": 1.09, "slope_cm-1_per_GPa": 6.0, "kinetic_energy_and_motion": "Si 56%, P 44%; stretches Si–P"}, {"frequency_cm-1": 514, "symmetry": "B2g", "allowed_in": "Raman", "gruneisen_parameter": 0.71, "slope_cm-1_per_GPa": 4.0, "kinetic_energy_and_motion": "Si 52%, P 48%; stretches Si–P"}], "bulk_modulus_GPa": 91, "percent_change_of_axes_for_1_percent_of_volume": {"a": 0.27, "b": 0.29, "c": 0.43}}, "structure": {"cell": {"a": 5.886, "b": 9.886, "c": 6.114}, "sites": [["Al", "4a", 0, 0, 0], ["Si", "4c", 0.0001, 0.25, 0.4378], ["P", "4c", 0.1136, 0.25, 0.0878], ["P", "8d", 0.1101, 0.0588, 0.6068]], "relaxed_in": "r²SCAN", "starting_structure": "a measured one from the Crystallography Open Database"}, "ground_state": {"method": "r²SCAN", "program": "dft", "energy_above_hull_meV_per_atom": 12, "magnetic_order": "none"}, "notes_on_the_results": {"notes": ["A separate calculation of its harmonic spectrum, by frozen waves, found no imaginary mode at its own wavevectors.", "The remaining notes are on the crystal's structure and ground state.", "At its size, the gap in r²SCAN is typically 20 to 40% too narrow, by our tests, and can be under half the real one."]}, "run_times": {"this_property": ["r²SCAN relaxation in a fixed cell, 6 runs (20 atoms, 120 k-points): from 9 s (2 steps) to 15 s (4 steps) on 16 vCPUs, summing to 76 s.", "r²SCAN DFPT Γ-point phonons with their ground state, 3 runs (20 atoms, 48 k-points): 33 to 35 s each on 16 vCPUs (AMD EPYC), summing to 1.7 min.", "Together these used 47 vCPU-minutes."]}}